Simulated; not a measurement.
{"subject": "A step of wet etching: the Ge–H bond of Ge(GeH₃)₃–H, attacked in water by peracetic acid with HF, as an oxidant, with 3 further water molecules", "context": "The cluster is a free molecule that stands for one site of germanium, with no lattice to hold it. The etchant is met in mixtures of HF, H₂O₂ and acetic acid. Clusters and etchants are crossed systematically, so this needn't be a workable etch, and one step's rate isn't a film's etch rate.", "cluster_smiles": "[GeH3][Ge:1]([GeH3])([GeH3])[H:2]", "etchant_smiles": "[OH:3][O:4]C(C)=O.F", "numbered_atoms": "1 is the centre, 2 leaves it, and 3 or an atom like it attacks, and parts from 4. Protons on N, O, S and halogens are free to move, so the names are of the starting forms.", "total_charge": 0, "method": {"search": "A learned potential (OrbMol-v2), with a correction for the solvent that we fitted to DFT, searched at random for the complexes, intermediates and saddles, with protons passing directly or by way of the other molecules. It kept only paths on which the named etchant breaks the named bond, though a water may bind the centre too, and which leave the cluster's other bonds whole. So an attack by another of the molecules, on another bond or on a capping group may be faster. Most of that search ran on a quicker network that we taught to copy the potential, which then refined the lowest. All structures are closed shells, so no path by way of radicals, or of the solid's own electrons and holes, was searched.", "structures_and_vibrations": "B3LYP-D4 in PySCF, in a C-PCM continuum of water with SMD's radii (but at least 2 Å for metals), then converged the lowest candidates, followed each saddle downhill to both its ends by relaxations in short steps, and gave the vibrations, by differences of its forces. Its basis is def2-SVP on H to F, and def2-TZVP on heavier atoms without the main groups' f functions, with diffuse functions on N, chalcogens and halogens. Every structure, vibration and energy here is from DFT or beyond. ", "energies": "Final energies are single points by PySCF, in the def2-TZVPD basis with density fitting, in SMD's continuum of water at 25 °C, with SMD18's radii for Br and I and at least 2 Å for each metal. Elements past Kr have def2's scalar-relativistic core potentials, and there is no other relativity, no spin–orbit coupling and no counterpoise correction. The second continuum is C-PCM, with 1.2 times the van der Waals radii (1.32 Å for H, and at least 2.4 Å for metals) and no surface tensions. The values in a vacuum are on the same structures. There most ions with two or more negative charges don't bind their last electrons, which only the basis holds in. CCSD(T) is a composite estimate of its basis limit in a vacuum, with ωB97M-V's solvation energy added: Hartree–Fock in quadruple zeta, MP2's correlation extrapolated from triple and quadruple zeta (both by PySCF), and Psi4's DLPNO-CCSD(T) less its local MP2 in triple zeta, with its normal cut-offs, but for a tight one on pairs and looser ones on triples. The bases are jun-cc-pV(n+d)Z for H, B to F and Al to Cl, cc-pwCVnZ for the d block, and aug-cc-pwCVnZ less its highest diffuse shell for the heavier p block, with core potentials from Cu on. The d block's outer cores and the heavier p block's d shells are correlated, and other cores are frozen. On 14 small reactions of ours, the local approximation was 0.014 eV (0.6% of their mean size) from canonical CCSD(T) on average, and at most 0.04 eV (3%), and bound every complex a little too weakly.", "charges_and_bond_orders": "Charges, Wiberg's bond orders (both in intrinsic atomic orbitals) and frontier levels are ωB97M-V's in SMD. Atoms are numbered by their lines in that point's own structure, and angles are in degrees.", "free_energies": "A free energy adds to each method's energy the zero-point and thermal terms of a rigid rotor and harmonic oscillator, with Grimme's free-rotor entropy for soft modes, at 1 mol/L. Each state is the lowest arrangement that was found for it, with no symmetry number or entropy of conformers, so values are for one bond. Changes of conformer and of hydrogen bonds, the moves of protons away from an intermediate's centre or within the reactants' and products' complexes, and a metal's uptake of water are all taken to be fast.", "barriers_and_rates": "The barrier is the largest rise in free energy along the path, from the separate reactants, their complex, or any intermediate that is reached before that rise's top. B3LYP-D4, with estimated thermal terms, judges which minima off the path are so reached. But where such a minimum seemed deep enough to raise the barrier, and its way in lay within about 30 kJ/mol of that top, ωB97M-V at 25 °C settles it for all methods. Every method's barrier is along the path that is lowest by ωB97M-V, which needn't be its own lowest. Rates are Eyring's, with no tunnelling or recrossing. The continuum is that of pure water at 25 °C at every temperature, which is a rough stand-in for a hot or concentrated bath, and its own entropy is counted in the energy. Bringing molecules together costs a gas's entropy here, so a barrier from the separate reactants probably grows too fast with temperature, by roughly 15 kJ/mol in 100 K, and these rates give no reliable activation energy."}, "known_errors": "These calculations missed their check against measurements, in every method. On 31 measured rates of molecules in water, ωB97M-V's barriers are 13 kJ/mol (17%) off on average, which is over a hundredfold in rate. It orders 49 of 53 clearly different pairs of molecules' rates rightly, but its differences are about as far off as the measured ones are large. Against 19 etch rates of Si, Ge and their compounds, each taken as one site's barrier, it's 27 kJ/mol (30%) off, and orders only 16 of 21 clear pairs rightly, so it doesn't predict selectivities. Its 22 activation energies are 30 kJ/mol (51%) too low on average. No molecule tested an oxidation, fluoride's attack on Si, or any bond of Si or Ge but Si–O, and nothing tested HfO₂, ZrO₂, a low-k film or any III–V compound but AlN. For bonds of Ge, ωB97M-V rightly makes SiGe slower than Si in TMAH, but with a barrier 40 kJ/mol (46%) too high. That of Ge in H₂O₂ is 57 (83%) too high, which wrongly makes it slower than Si there, though it really etches far faster. In our oxidations by peroxides, ωB97M-V is on average 14 kJ/mol (about 12% of the barrier) above CCSD(T) at 100 highest saddles whose O–O is over 1.7 Å, by up to 49, but on average level with it at 292 shorter ones. So a barrier with a long O–O is probably too high, and its choice between two mechanisms with unlike O–O lengths is unreliable. The products' complex is the lowest oxidised form that was found, which may lie further steps beyond the last saddle. In our own tests, three new searches in place of the one, with an earlier and less thorough way of following them up, moved 102 barriers by 4 kJ/mol (6%) on average, 13 of them by over 10, and by at most 26. Converging and vibrating the structures again in a triple-zeta basis on every atom moved 21 smaller cases' barriers by 1.2 kJ/mol (1.4%) on average, and by at most 4. The forces leave out the grid's response. Adding it, on a finer grid, moved 34 structures' free energies by 0.3 kJ/mol on average (0.4% of a typical barrier), and by at most 3.", "separate_reactants": {"about": "The zero of every level is the cluster alone at 1 mol/L, and the etchant together with its waters at 1 mol/L, each in the continuum. That leaves out the coming together of C₂H₄O₃ and HF from a dilute bath, whose free energy is +7 kJ/mol by ωB97M-V at 1 mol/L, from three waters round each.", "cluster": {"centre": "Ge2", "centre's_charge": 0.02, "centre's_neighbours": [{"atoms": "Ge2–H8", "group": "H, which leaves", "length_ang": 1.548, "bond_order": 0.96, "charge": -0.07}, {"atoms": "Ge2–Ge1", "group": "GeH₃", "length_ang": 2.437, "bond_order": 0.99, "charge": 0.28, "angle_from_the_leaving_atom": 109}, {"atoms": "Ge2–Ge3", "group": "GeH₃", "length_ang": 2.438, "bond_order": 0.99, "charge": 0.28, "angle_from_the_leaving_atom": 109}, {"atoms": "Ge2–Ge4", "group": "GeH₃", "length_ang": 2.438, "bond_order": 0.99, "charge": 0.28, "angle_from_the_leaving_atom": 109}], "highest_filled_eV": -9.278, "lowest_empty_eV": 1.232}, "etchant_with_its_waters": {"molecules": "C₂H₄O₃ + HF + 3 H₂O", "highest_filled_eV": -11.069}}, "mechanism": "oxidation in one step", "lowest_path_found": [{"point": "the reactants' complex", "molecules": "C₂H₄O₃ + Ge₄H₁₀ + HF + 3 H₂O", "free_energy_at_25_C_kJ_per_mol": {"ωB97M-V": 17.8, "PBE0-D3(BJ)": 17.6, "r²SCAN-D4": 22.9, "LC-ωPBE-D3(BJ)": 12.3, "ωB97M-V in C-PCM": 39.7}, "energy_without_thermal_terms_by_ωB97M-V_kJ_per_mol": -40.6, "centre": "Ge2", "centre's_charge": 0.01, "centre's_neighbours": [{"atoms": "Ge2–H5", "group": "H, which leaves", "length_ang": 1.537, "bond_order": 0.96, "charge": -0.07}, {"atoms": "Ge2–Ge1", "group": "GeH₃", "length_ang": 2.433, "bond_order": 0.99, "charge": 0.28, "angle_from_the_leaving_atom": 108}, {"atoms": "Ge2–Ge3", "group": "GeH₃", "length_ang": 2.436, "bond_order": 0.99, "charge": 0.28, "angle_from_the_leaving_atom": 108}, {"atoms": "Ge2–Ge4", "group": "GeH₃", "length_ang": 2.435, "bond_order": 0.99, "charge": 0.28, "angle_from_the_leaving_atom": 108}]}, {"point": "saddle 1", "what": "Between the two ends of its descents, Ge2–O6 forms, H5–O6 forms, Ge2–H5 breaks and O6–O7 breaks.", "unstable_mode_per_cm": "761i", "that_mode_mostly_changes": ["H5–O6", "Ge2–H5"], "free_energy_at_25_C_kJ_per_mol": {"ωB97M-V": 117.0, "PBE0-D3(BJ)": 86.9, "r²SCAN-D4": 58.6, "LC-ωPBE-D3(BJ)": 131.6, "ωB97M-V in C-PCM": 136.6}, "energy_without_thermal_terms_by_ωB97M-V_kJ_per_mol": 70.4, "centre": "Ge2", "centre's_charge": 0.05, "centre's_neighbours": [{"atoms": "Ge2–H5", "group": "H, which leaves", "length_ang": 1.629, "bond_order": 0.7, "charge": 0.02}, {"atoms": "Ge2–Ge1", "group": "GeH₃", "length_ang": 2.44, "bond_order": 0.98, "charge": 0.3, "angle_from_the_leaving_atom": 102}, {"atoms": "Ge2–Ge3", "group": "GeH₃", "length_ang": 2.438, "bond_order": 0.98, "charge": 0.29, "angle_from_the_leaving_atom": 107}, {"atoms": "Ge2–Ge4", "group": "GeH₃", "length_ang": 2.437, "bond_order": 0.98, "charge": 0.3, "angle_from_the_leaving_atom": 105}, {"atoms": "Ge2–O6", "group": "OH(O)", "length_ang": 3.024, "bond_order": 0.1, "charge": -0.43, "hydrogen_bonds_accepted": 0, "angle_from_the_leaving_atom": 8}], "other_changing_bonds": [{"atoms": "H5–O6", "length_ang": 1.43, "bond_order": 0.23}, {"atoms": "O6–O7", "length_ang": 1.71, "bond_order": 0.67}], "other_imaginary_modes_counted_as_real_per_cm": ["12i"]}, {"point": "the products' complex", "molecules": "Ge₄H₁₀O + C₂H₄O₂ + HF + 3 H₂O", "free_energy_at_25_C_kJ_per_mol": {"ωB97M-V": -338.9, "PBE0-D3(BJ)": -342.5, "r²SCAN-D4": -335.1, "LC-ωPBE-D3(BJ)": -345.4, "ωB97M-V in C-PCM": -327.9}, "energy_without_thermal_terms_by_ωB97M-V_kJ_per_mol": -400.5, "centre": "Ge2", "centre's_charge": 0.42, "centre's_neighbours": [{"atoms": "Ge2–H5", "group": "H(O), which leaves", "length_ang": 2.888, "bond_order": 0, "charge": 0.38}, {"atoms": "Ge2–Ge1", "group": "GeH₃", "length_ang": 2.444, "bond_order": 0.96, "charge": 0.28}, {"atoms": "Ge2–Ge3", "group": "GeH₃", "length_ang": 2.439, "bond_order": 0.97, "charge": 0.29}, {"atoms": "Ge2–Ge4", "group": "GeH₃", "length_ang": 2.444, "bond_order": 0.96, "charge": 0.28}, {"atoms": "Ge2–O6", "group": "OH", "length_ang": 1.871, "bond_order": 0.68, "charge": -0.78, "hydrogen_bonds_accepted": 1}]}], "barrier": {"at_25_C_kJ_per_mol": {"ωB97M-V": 117.0, "PBE0-D3(BJ)": 86.9, "r²SCAN-D4": 58.6, "LC-ωPBE-D3(BJ)": 131.6, "ωB97M-V in C-PCM": 136.6}, "range_over_the_methods_kJ_per_mol": 78.0, "that_range_as_percent_of_ωB97M-V's_barrier": 67, "by_ωB97M-V_it_runs": "from the separate reactants to saddle 1", "its_parts_by_ωB97M-V_kJ_per_mol": {"energy_in_a_vacuum": 89.7, "the_continuum": -19.3, "zero_point_energy": -4.8, "thermal_enthalpy": 3.6, "minus_T_times_entropy": 47.6}, "the_same_rise_by_the_structures'_B3LYP-D4_kJ_per_mol": 80.4}, "rates": [{"celsius": 25, "barrier_by_ωB97M-V_kJ_per_mol": 117.0, "log10_of_the_rate_per_second_with_1_mol_per_L_of_etchant_with_its_parts_together": {"ωB97M-V": -7.7, "PBE0-D3(BJ)": -2.4, "r²SCAN-D4": 2.5, "LC-ωPBE-D3(BJ)": -10.3, "ωB97M-V in C-PCM": -11.1}}, {"celsius": 80, "barrier_by_ωB97M-V_kJ_per_mol": 126.5, "log10_of_the_rate_per_second_with_1_mol_per_L_of_etchant_with_its_parts_together": {"ωB97M-V": -5.9, "PBE0-D3(BJ)": -1.4, "r²SCAN-D4": 2.8, "LC-ωPBE-D3(BJ)": -8.0, "ωB97M-V in C-PCM": -8.8}}], "net_reaction": {"about": "That bond's reaction with the neutral reagent, between separate molecules in the continuum with no explicit water, each at 1 mol/L but for water, which is pure. The path's own products may differ from these, as by taking up water. Against eight measured equilibria, ωB97M-V's net reactions are 28 kJ/mol (109%) too favourable for the four in which HF replaces a borate's OH, and 6 (47%) off on average for the rest.", "smiles": "CC(=O)OO + [GeH3][GeH]([GeH3])[GeH3] >> CC(=O)O + [OH][Ge]([GeH3])([GeH3])[GeH3]", "free_energy_at_25_C_kJ_per_mol": {"ωB97M-V": -351.7, "PBE0-D3(BJ)": -344.7, "r²SCAN-D4": -339.4, "LC-ωPBE-D3(BJ)": -352.5, "CCSD(T)": -358.4, "ωB97M-V in C-PCM": -341.2}, "energy_without_thermal_terms_by_ωB97M-V_kJ_per_mol": -358.1}, "starts_in_the_search": 7761, "doubts": ["Some of these results are doubtful; see the notes after them."], "series": ["Ge–H, with H or GeH₃ on the centre, in which what changes is the number of GeH₃ groups on the centre", "Ge–H, with OH or GeH₃ on the centre, in which what changes is the number of GeH₃ groups on the centre", "Ge–H, with F or GeH₃ on the centre, in which what changes is the number of GeH₃ groups on the centre", "Ge–H, with SiH₃ or GeH₃ on the centre, in which what changes is the number of GeH₃ groups on the centre", "M–H with three M′H₃ groups, in which what changes is the elements M and M′", "Ge(GeH₃)₃–H with each etchant"], "structures_ang": {"the separate cluster": ["Ge -1.952 -0.707 1.010", "Ge -0.328 0.468 -0.377", "Ge 1.312 1.591 1.034", "Ge 0.790 -1.099 -1.873", "H -2.678 0.264 1.966", "H -1.239 -1.776 1.866", "H -3.017 -1.417 0.147", "H -1.069 1.530 -1.226", "H 0.633 2.601 1.985", "H 2.067 0.556 1.895", "H 2.350 2.356 0.183", "H 1.827 -0.380 -2.762", "H 1.528 -2.177 -1.052", "H -0.224 -1.810 -2.795"], "the reactants' complex": ["Ge -2.399 1.975 -0.161", "Ge -1.071 0.219 0.874", "Ge -2.474 -1.700 1.409", "Ge 0.070 0.971 2.889", "H -0.007 -0.235 -0.137", "O 3.561 -0.828 0.351", "O 3.020 0.490 0.471", "C 2.427 0.934 -0.658", "C 1.944 2.340 -0.488", "O 2.318 0.257 -1.662", "F 0.135 -3.112 -1.005", "O 1.633 -2.394 1.168", "O -0.079 0.489 -3.088", "O -1.341 -1.737 -2.318", "H -3.106 1.445 -1.427", "H -3.484 2.485 0.812", "H -1.522 3.177 -0.570", "H -3.542 -1.313 2.455", "H -1.637 -2.860 1.990", "H -3.209 -2.223 0.155", "H 0.870 2.269 2.656", "H -0.948 1.234 4.020", "H 1.051 -0.118 3.379", "H -0.494 -2.504 -1.549", "H 2.430 2.964 -1.252", "H 2.158 2.731 0.513", "H 0.859 2.356 -0.671", "H 0.808 0.480 -2.668", "H 2.796 -1.413 0.676", "H 1.088 -1.946 1.834", "H 0.091 0.506 -4.042", "H 1.026 -2.590 0.422", "H -2.091 -1.456 -1.770", "H -0.883 -0.895 -2.607"], "saddle 1": ["Ge 1.595 3.523 -0.182", "Ge 1.579 1.320 0.866", "Ge 3.086 -0.253 -0.229", "Ge 1.827 1.307 3.290", "H 0.058 0.809 0.587", "O -1.170 0.079 0.649", "O -2.657 -0.766 0.642", "C -3.354 -0.468 -0.422", "C -4.704 -1.152 -0.436", "O -2.987 0.278 -1.329", "F -0.021 -3.277 -0.759", "O 0.063 -2.033 1.656", "O 0.547 -1.804 -2.566", "O -0.503 0.635 -2.447", "H 3.013 4.126 -0.128", "H 0.617 4.477 0.532", "H 1.169 3.384 -1.658", "H 2.769 -1.702 0.189", "H 2.985 -0.137 -1.763", "H 4.535 0.073 0.189", "H 0.735 2.170 3.953", "H 3.210 1.869 3.680", "H 1.713 -0.137 3.820", "H 0.115 -2.558 0.827", "H -5.480 -0.377 -0.533", "H -4.882 -1.750 0.466", "H -4.749 -1.797 -1.327", "H -0.703 -0.707 1.086", "H 0.979 -1.777 1.849", "H 0.224 -2.623 -1.522", "H 1.511 -1.693 -2.604", "H 0.172 -0.877 -2.485", "H -1.338 0.565 -1.928", "H 0.046 1.273 -1.965"], "the products' complex": ["Ge 2.387 -2.557 1.289", "Ge 0.878 -0.692 1.753", "Ge 1.978 1.329 2.562", "Ge -1.140 -1.327 2.976", "H -0.786 0.961 0.067", "O 0.278 -0.159 0.063", "O -2.002 1.415 -1.953", "C -2.194 1.965 -0.866", "C -3.272 2.987 -0.644", "O -1.480 1.704 0.207", "F -0.082 -1.731 -3.790", "O 0.170 0.597 -3.375", "O 2.157 0.857 -1.580", "O -0.630 -2.368 -1.201", "H 1.607 -3.725 0.648", "H 3.490 -2.105 0.310", "H 3.046 -3.056 2.591", "H 1.000 2.519 2.500", "H 3.213 1.649 1.696", "H 2.429 1.124 4.021", "H -2.076 -0.112 3.137", "H -1.889 -2.432 2.204", "H -0.770 -1.860 4.375", "H -0.080 -0.944 -0.433", "H -3.980 2.607 0.109", "H -2.826 3.908 -0.240", "H -3.801 3.202 -1.580", "H 0.034 -0.690 -3.618", "H 0.974 0.716 -2.797", "H -0.593 0.878 -2.810", "H 1.548 0.464 -0.901", "H 2.875 0.213 -1.679", "H -0.416 -2.259 -2.154", "H -0.048 -3.078 -0.888"]}, "notes_on_the_results": {"doubts": ["The structures' own method gives a barrier 37 kJ/mol lower, so ωB97M-V's own saddle may lie elsewhere."]}, "run_times": ["search by a learned potential (OrbMol-v2) plus a model of solvation (34 atoms): 1,048 s on 32 vCPUs (AMD EPYC).", "convergence of saddles, with the descents to their ends, by B3LYP-D4 in C-PCM water, in PySCF (34 atoms): 1,678 s on 16 vCPUs (AMD EPYC).", "relaxation of the lowest candidates by B3LYP-D4 in C-PCM water, in PySCF, 2 runs (34 atoms): 1,031 to 1,037 s each on 16 vCPUs (AMD EPYC).", "vibrations by B3LYP-D4 in C-PCM water, in PySCF, 3 runs (34 atoms): 1,445 to 1,942 s each on 32 vCPUs (AMD EPYC, Intel Xeon).", "search by a learned potential (OrbMol-v2) plus a model of solvation, 3 runs (14 to 20 atoms): 23 to 1,059 s each on 16 vCPUs (AMD EPYC).", "relaxation of the lowest candidates by B3LYP-D4 in C-PCM water, in PySCF, 2 runs (14 to 15 atoms): 34 to 80 s each on 8 vCPUs (AMD EPYC, Intel Xeon).", "vibrations by B3LYP-D4 in C-PCM water, in PySCF, 3 runs (14 to 20 atoms): 192 to 291 s each on 16 vCPUs (AMD EPYC).", "relaxation of the lowest candidates by B3LYP-D4 in C-PCM water, in PySCF, 3 runs (8 to 20 atoms): 30 to 468 s each on 4 vCPUs (AMD EPYC).", "search by a learned potential (OrbMol-v2) plus a model of solvation, 2 runs (8 to 9 atoms): 22 to 279 s each on 4 vCPUs (AMD EPYC).", "vibrations by B3LYP-D4 in C-PCM water, in PySCF, 2 runs (8 to 9 atoms): 50 to 58 s each on 4 vCPUs (AMD EPYC).", "def2-TZVPD single points in PySCF, in four functionals in SMD water, and in ωB97M-V also in C-PCM and a vacuum, 3 runs (34 atoms): 1,608 to 1,837 s each on 8 vCPUs (AMD EPYC).", "def2-TZVPD single points in PySCF, in four functionals in SMD water, and in ωB97M-V also in C-PCM and a vacuum, 5 runs (8 to 20 atoms): 44 to 372 s each on 4 vCPUs (AMD EPYC)."]}